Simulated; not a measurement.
{"formula": "CoMnS4", "space_group": "P2_1/c", "property": "orbital make-up of the electronic states", "method": {"name": "r²SCAN, with Löwdin's projections of the states", "program": "our DFT code", "known_error": "In our tests on 61 crystals, our DFT code and VASP agreed within 0.05 eV on a centre and 1 point on a share nine times in ten, but another choice of orbitals often changes a share by 10 to 60% of itself, and typically moves a centre by 0.1 eV, or by 0.3 for an early metal's d and 0.7 for a metal's p."}, "notes": ["Our DFT code projects the states on free atoms' orbitals, made orthogonal by Löwdin's method, and our own script averages over energy, so counts and shares are approximate.", "A shell's centre is the mean energy of the middle 80% of its filled states, over all its element's atoms, and its marks are the means around their 10% and 90% points. Its count includes its share of the bonds, so a formally empty shell has one too.", "Energies are from the Fermi level, and states are counted down to −12 eV, or −17 for S 3p. A shell may have gaps between its marks, so its centre is a mean and needn't be a level. Weight in a distant band can pull a mark far out, and the centre too.", "Densities of states are of both spins, and are converged to about 5%, except beside narrow peaks and in dips. Those at the Fermi level are averaged over about 0.1 eV, so beside a steep edge they take in its tail.", "The rest of the states lies in shells that aren't named, such as most elements' outer s, or in no orbital, as between the atoms. Most metals' empty p shells aren't projected on, so their neighbours' counts and shares take in part of that weight.", "The remaining notes are on the crystal's structure and ground state.", "Without a U, r²SCAN can turn an insulating sulfide or selenide with moments into a metal, as r²SCAN did GaV₄S₈ in our tests, though most such metals had no gap in HSE06 either.", "r²SCAN can give a metal moments that are too large, or that the real one lacks, and can choose the wrong order."], "values": {"filled_shells": {"Co 3d": {"electrons_per_atom": 7.6, "centre_eV": -2.32, "lower_mark_eV": -4.8, "upper_mark_eV": -0.8}, "Mn 3d": {"electrons_per_atom": 5.3, "centre_eV": -3.4, "lower_mark_eV": -5.2, "upper_mark_eV": -1.3}, "S 3p": {"electrons_per_atom": 4.5, "centre_eV": -4.59, "lower_mark_eV": -7.8, "upper_mark_eV": -1.6}}, "states_at_the_fermi_level_per_eV_per_atom": 0.24, "mean_states_per_eV_per_atom_in_ranges_from_the_fermi_level": {"−1.5 to 0 eV": 0.61, "−0.3 to 0 eV": 0.18, "0 to 0.3 eV": 0.25, "0 to 1.5 eV": 0.26}, "shares_at_the_fermi_level_percent": {"Co 3d": 66, "S 3p": 22, "Mn 3d": 7, "the rest": 5}, "states_at_the_fermi_level_per_eV_per_atom_of_its_element": {"Co 3d": 0.96, "Mn 3d": 0.095, "S 3p": 0.081}}, "structure": {"cell": {"a": 5.804, "b": 5.886, "c": 5.863, "beta": 90.15}, "sites": [["Co", "2a", 0, 0, 0], ["Mn", "2d", 0.5, 0, 0.5], ["S", "4e", 0.0941, 0.1079, 0.3933], ["S", "4e", 0.385, 0.5968, 0.4045]], "relaxed_in": "r²SCAN", "starting_structure": "a calculated one from the Alexandria database"}, "ground_state": {"method": "r²SCAN", "program": "our DFT code", "energy_above_hull_meV_per_atom": 77, "magnetic_order": "ferrimagnetic"}, "notes_on_the_results": {"notes": ["Within 1.5 eV of the Fermi level the density of states, per eV and atom and averaged over about 0.1 eV, is highest (0.93) at −0.95 eV. It stays above half of that from −1.58 to −0.48 eV, which reaches beyond those 1.5 eV. Within 1.5 eV of the Fermi level it is lowest (0.075) at +0.80 eV."]}, "run_times": {"this_property": ["Our DFT code, r²SCAN single point with density of states (12 atoms, 6×6×6 k-mesh, 1,452-point k-mesh for the density of states, spin-polarised): 2.4 min on 16 vCPUs (Intel Xeon)."]}}